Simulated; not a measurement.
{"formula": "Cs3EuP2S8", "space_group": "P2_1", "property": "Mössbauer parameters", "of": {"nucleus": "151Eu"}, "method": {"name": "r²SCAN+rVV10", "program": "dft", "known_error": "In our tests its isomer shifts missed 26 measured ones by 1.3 mm/s on average, of a range of 14."}, "notes": ["The parameters are for atoms at rest. Velocities are for the γ ray of 21.54 keV. The coupling is eQVzz, for the ground level's tabulated quadrupole moment Q of +903 mb (Stone, IAEA, INDC(NDS)-0833, 2021).", "The isomer shift is against EuF₃, from the density at the nucleus by a straight line that is fitted to the measured shifts of 26 sites. It spreads the shifts of Eu(II) about half as widely again as they are measured. For Eu(III) it has held only in oxides and a fluoride. Beside Cl and Br, r²SCAN left that ion partly divalent, and its shift 4 mm/s too low. We haven't compared this nucleus's calculated couplings with measured ones.", "Spin–orbit coupling is left out, which can move the gradients at and beside Eu. In our tests it moved some heavy elements' by next to nothing, and Bi's in Bi₂Se₃ by over half.", "The gradients are those of the magnetic state, whose order, uneven filling of the orbitals or slight distortion can give a site a gradient or an asymmetry that the structure's symmetry forbids.", "In a metal, Eu that is really trivalent or of intermediate valence can come out too nearly divalent, with a shift that is several mm/s too low.", "The remaining notes are on the crystal's structure and ground state.", "r²SCAN can make the volume of a compound of divalent Eu 5% too small."], "caution": "The crystal's structure or ground state is in some doubt; see the notes after the results.", "values": {"sites": {"Eu": {"isomer_shift_mm_per_s": -4.9, "quadrupole_coupling_mm_per_s": null}}}, "structure": {"cell": {"a": 10.003, "b": 6.873, "c": 11.638, "beta": 90.5}, "sites": [["Cs", "2a", 0.0988, 0.002, 0.3419], ["Cs", "2a", 0.1351, 0.5083, 0.0815], ["Cs", "2a", 0.3473, 0.5, 0.5557], ["Eu", "2a", 0.399, 0.985, 0.8498], ["P", "2a", 0.1373, 0.0051, 0.6916], ["P", "2a", 0.4053, 0.0254, 0.1588], ["S", "2a", 0.0419, 0.5072, 0.3878], ["S", "2a", 0.1574, 0.7643, 0.7953], ["S", "2a", 0.1669, 0.2442, 0.7944], ["S", "2a", 0.2385, 0.0106, 0.057], ["S", "2a", 0.3025, -0.0021, 0.589], ["S", "2a", 0.3975, 0.2583, 0.268], ["S", "2a", 0.4211, 0.7733, 0.2512], ["S", "2a", 0.4364, 0.5756, 0.9476]], "relaxed_in": "r²SCAN+rVV10", "starting_structure": "a guess, made by putting other elements into another crystal's structure, and relaxing or resizing it with learned potentials"}, "ground_state": {"method": "r²SCAN+rVV10", "program": "dft", "energy_above_hull_meV_per_atom": 0, "magnetic_order": "ferromagnetic", "kind_of_order_is_decided_in_this_method": false}, "notes_on_the_results": {"notes": ["At Eu the calculation gives a quadrupole coupling eQVzz of −8.34 mm/s, from Vzz = −6.64 at 34° to its shortest bond (to S) and η = 0.37, with Vzz in 10²¹ V/m².", "No quadrupole coupling is given as a value, since the f shell isn't half full, and this calculation can't be relied on for which of its orbitals are filled.", "No hyperfine field is given, since in our tests at Eu and Gd its contact part was 3 to 8 times the whole measured field.", "The remaining notes are on the crystal's structure and ground state.", "The magnetic order is undecided, since the lowest states are too close to rank with confidence.", "The ground state's Fermi level lies about 0.2 eV below a gap of about 2.5 eV, with 2 holes between them for every 28 atoms. r²SCAN puts europium's filled 4f states too high, which often closes a gap, and then makes its magnetic order unreliable. In that functional the crystal's electrons nearly fill whole bands, so the real one may well be a semiconductor.", "r²SCAN+rVV10 can choose the wrong magnetic order in a metal."]}, "run_times": {"this_property": ["r²SCAN+rVV10 single point with electric field gradients, 2 runs (28 atoms, spin-polarised): 7.4 min (72 k-points) and 11 min (144 k-points) on 16 vCPUs (Intel Xeon)."]}}